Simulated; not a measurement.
{"formula": "Y4TeSe5", "space_group": "C2/m", "property": "lattice thermal conductivity", "of": {"temperature_K": 300}, "method": {"name": "the phonons' Boltzmann equation with three-phonon, four-phonon and isotope scattering, and wave-like tunnelling between branches, on forces from r²SCAN+rVV10", "program": "The DFT code, phono3py 4.13 and FourPhonon 1.3, with our own scripts for the force constants", "known_error": "In our test of r²SCAN near 300 K on 44 crystals that are bonded in three dimensions, it lay typically 13% above single crystals' measured values and 50% above polycrystals', and one in ten was off by a factor of 2."}, "notes": ["The crystal is taken as perfectly ordered, and any mixing of its elements on one kind of site, as in a solid solution, would usually lower the conductivity, and greatly if their masses differ widely.", "The conductivity is a mean over directions, for the perfect lattice as it is at 0 K, whether or not that survives to this temperature.", "The force constants were fitted to the forces in 142 randomly displaced supercells, with Born charges found by perturbation theory with r²SCAN.", "The strongest bonds set the cubic forces' share, which says little of a loosely held atom.", "The carriers' medians are weighted by the heat that each mode carries, and that of the free path needn't be the product of the other two. These medians follow whichever modes still carry the heat, so more scattering can raise them.", "The carriers' speed along a direction is only its part that way, and the figures that name no direction are of the mean.", "Branches are counted from the lowest at each wavevector.", "The phonons' mesh has 918 wavevectors, and a listed mode's share of the heat is that of all its equivalent wavevectors together. The modes nearest Γ also stand for the longer waves that the mesh misses, so their shares, and those of the lowest frequencies, depend on the mesh.", "Tunnelling between branches is in the conductivity, and is left out of the shares of the heat and of the medians.", "An element's sites are numbered in the order in which the structure lists them.", "Wavevectors q are in the reciprocal axes of the conventional cell.", "The values leave out spin–orbit coupling."], "caution": "Some of these results are doubtful; see the notes after them.", "structure": {"cell": {"a": 17.899, "b": 4.146, "c": 8.46, "beta": 107.97}, "sites": [["Y", "4i", 0.1863, 0, 0.1313], ["Y", "4i", 0.4922, 0, 0.7244], ["Te", "2a", 0, 0, 0], ["Se", "2c", 0, 0, 0.5], ["Se", "4i", 0.3324, 0, 0.66], ["Se", "4i", 0.341, 0, 0.1259]], "relaxed_in": "r²SCAN+rVV10", "starting_structure": "a calculated one from the Alexandria database"}, "values": {"conductivity_W_per_m_K": 3.1, "conductivity_by_axis_W_per_m_K": {"a": 2.6, "b": 5.0, "c": 1.9}, "principal_conductivities_W_per_m_K": [1.6, 2.6, 5.0], "isotopically_pure_conductivity_W_per_m_K": 3.1, "conductivity_in_100_nm_grains_W_per_m_K": 2.3, "conductivity_by_axis_within_one_100_nm_grain_W_per_m_K": {"a": 1.8, "b": 3.7, "c": 1.5}, "frequency_below_which_heat_is_carried_in_100_nm_grains_cm-1": {"50%": 61, "90%": 140}, "percent_of_heat_by_the_lowest_three_branches_in_100_nm_grains": 44, "lattice_thermal_diffusivity_mm2_per_s": 2.3, "isochoric_heat_capacity_MJ_per_m3_K": 1.34, "heat_carriers": {"median_free_path_nm": 20, "median_speed_km_per_s": 1.8, "median_lifetime_ps": 12, "percent_of_heat_capacity_that_carries_half_the_heat": 2.8}, "heat_carriers_along_the_best_direction": {"median_speed_km_per_s": 1.6, "median_lifetime_ps": 11, "percent_of_heat_capacity_that_carries_half_the_heat": 2.1}, "heat_carriers_along_the_worst_direction": {"median_speed_km_per_s": 1.1, "median_lifetime_ps": 11, "percent_of_heat_capacity_that_carries_half_the_heat": 1.4}, "frequency_below_which_heat_is_carried_cm-1": {"50%": 46, "90%": 126}, "percent_of_heat_by_frequency_cm-1": {"0 to 20": 17, "20 to 40": 28, "40 to 60": 16, "60 to 80": 14, "80 to 100": 11, "100 to 120": 3, "120 to 140": 4, "140 to 160": 1, "160 to 180": 1, "over 180": 5}, "percent_of_heat_by_branch": {"1": 20, "2": 19, "3": 18, "4": 5, "5": 4, "6": 4, "7 to 30": 30}, "modes_that_carry_the_most_heat": [{"branch": 1, "at": "q = (0, 1/17, 0)", "equivalent_wavevectors": 2, "frequency_cm-1": 10, "speed_km_per_s": 2.0, "lifetime_ps": 360, "percent_of_heat": 2.5}, {"branch": 3, "at": "q = (0, 1/17, 0)", "equivalent_wavevectors": 2, "frequency_cm-1": 21, "speed_km_per_s": 4.4, "lifetime_ps": 58, "percent_of_heat": 1.9}, {"branch": 2, "at": "q = (1/3, 0, 0)", "equivalent_wavevectors": 2, "frequency_cm-1": 13, "speed_km_per_s": 1.9, "lifetime_ps": 220, "percent_of_heat": 1.8}, {"branch": 2, "at": "q = (0, 1/17, 1/9)", "equivalent_wavevectors": 4, "frequency_cm-1": 14, "speed_km_per_s": 2.1, "lifetime_ps": 130, "percent_of_heat": 1.8}, {"branch": 1, "at": "q = (0, 0, 1/9)", "equivalent_wavevectors": 2, "frequency_cm-1": 7, "speed_km_per_s": 2.1, "lifetime_ps": 240, "percent_of_heat": 1.6}, {"branch": 1, "at": "q = (0, 1/17, 1/9)", "equivalent_wavevectors": 4, "frequency_cm-1": 11, "speed_km_per_s": 1.8, "lifetime_ps": 120, "percent_of_heat": 1.2}, {"branch": 3, "at": "q = (1/3, 1/17, 0)", "equivalent_wavevectors": 4, "frequency_cm-1": 32, "speed_km_per_s": 3.8, "lifetime_ps": 24, "percent_of_heat": 1.2}, {"branch": 3, "at": "q = (1/3, 1/17, −1/9)", "equivalent_wavevectors": 4, "frequency_cm-1": 35, "speed_km_per_s": 4.0, "lifetime_ps": 22, "percent_of_heat": 1.2}], "heat_capacity_weighted_anharmonic_linewidth_percent_of_frequency": 1.4, "cubic_forces_at_classical_thermal_displacements_percent_of_harmonic": 19, "four_phonon_percent_of_heat_carrying_phonons_scattering": 10, "tunnelling_percent_of_conductivity": 5}, "ground_state": {"method": "r²SCAN+rVV10", "program": "dft", "energy_above_hull_meV_per_atom": 97, "magnetic_order": "none"}, "notes_on_the_results": {"notes": ["The direction of the lowest principal value lies 16° from the normal to a and b.", "The conductivity would be 12% higher without four-phonon scattering, and 3% lower in the relaxation-time approximation.", "Our own correction for the longest sound waves, which phono3py's mesh samples poorly, gives 9% of the conductivity.", "The grains' walls are taken to scatter every phonon. The conductivity in grains includes 0.14 W/(m K) of tunnelling, which was calculated again with the walls' scattering added to the modes' widths. The values by axis within one grain include tunnelling.", "Tunnelling isn't calculated again for the mean values without four-phonon scattering and with one isotope of each element, but is held at 0.14 W/(m K).", "By the fitted force constants, the lowest optical mode at Γ is 51 cm⁻¹, with 54% of its kinetic energy on Se (28% on Se2 and 27% on Se3) and 46% on Y (33% on Y1 and 13% on Y2); and the lowest mode of the waves that double the cell, at q = (1, 0, 1/2), is 11 cm⁻¹, with 68% of its kinetic energy on Se (25% on Se3 and 22% on Se1) and 32% on Y (24% on Y1). Under 40 cm⁻¹ the fit can be off by tens of cm⁻¹, and can hide a weak instability. A mode can be low because its atoms are heavy, so these shares needn't show which atom is held most loosely.", "In its harmonic spectrum, by frozen waves, a mode at Γ or on the zone's boundary is too soft, beside the calculation's noise, to be sure of its frequency or that it's real.", "The remaining notes are on the crystal's structure and ground state.", "In r²SCAN+rVV10, a gap as narrow as this crystal's is often half the real one, or less."]}, "run_times": {"this_property": ["Drawing of randomly displaced supercells: 2 s on 4 vCPUs (AMD EPYC).", "r²SCAN+rVV10 single point, 146 runs: from 12 s (30 atoms, 18 k-points) to 1.9 min (50 atoms, 32 k-points) on 16 vCPUs, summing to 1.8 h.", "r²SCAN DFPT permittivity and Born charges with their ground state (10 atoms, 160 k-points, further k-points of its own for the field's response): 3.3 min on 16 vCPUs (Intel Xeon).", "phono3py and FourPhonon, phonon Boltzmann transport with three-phonon scattering and randomly sampled four-phonon processes, after a fit of force constants to given forces (10 atoms, 918 three-phonon q-points): 6.5 min on 16 vCPUs (AMD EPYC).", "Together these used 31 vCPU-hours."]}}